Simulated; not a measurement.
{"material": "amorphous SiO₂/largely crystalline HfO₂ with an oxide layer of 50% Ga and 50% Gd", "family": "dipole layers between amorphous silica and largely crystalline hafnia", "design": {"dopant": "Ga", "codopant": "Gd", "share": 50}, "added_cations_1e14_per_cm2": {"Ga": 3.63, "Gd": 3.63}, "method": "Learned potentials made this structure. NEP89 quenched the two films, and PET-MAD relaxed them, and then, with every mass set to 25 u, melted the middle of the stack at 5000 K, held it at 3200 K for 4.5 ps, cooled it to 1400 K in 9 ps and then to 100 K, and relaxed it. r²SCAN in VASP at 420 eV (PAW, Γ point, dipole correction) then relaxed it for up to 12 steps, towards 0.12 eV/Å. Atoms tagged 0 stayed where the potentials put them, and those tagged 2 moved as one body. A threshold shift is the vacuum step of a blank, which is the same stack with a layer of HfO₂, less this stack's. The learned potential is poor for open 4f shells, so it melted Y in place of Gd, and only the DFT relaxation tells the two apart. There Gd is trivalent, with its 4f electrons held in the core, so their levels are left out of the gap. Our DFT code has no PAW file of Eu, Gd or Yb with 4f in the core, so VASP calculated these cells. The undoped ones are our DFT code's.", "check_against_measurements": "This method missed its check: for six elements, differences between mean shifts were 0.32 V off, where 0.25 was allowed and predicting no change gives 0.44. That supports a large change's direction, and not its size. The other quantities are unchecked. No measured shift was compared for Ga. Measured with Gd alone, in other stacks: about −0.35 V from a cap of unknown dose, though +0.11 V without the gate's silicon overlayer (Caraveo-Frescas et al., Applied Physics Letters, 2012).", "limits": "There is no silicon channel, gate metal or fixed charge, and the layer was put at the interface by hand. The potentials have no explicit long-range electrostatics. PET-MAD's energies favour large dipoles more than r²SCAN's do, so it probably exaggerates differences between layers. The slab's free faces can set its gap. The melt's height is fixed by an assumed volume for each oxide, which the added thickness mostly repeats.", "note": "This is one small glass. Its step scatters from glass to glass by 0.6 to 1.2 V, depending on the layer, so only the mean of many is a prediction. A state's shares are of its weight inside VASP's PAW spheres, and another division would give other shares.", "zero_of_the_shifts": "The blank only adds HfO₂ to HfO₂, which should shift nothing, yet its vacuum step lies 0.26 ± 0.05 V from that of the stack with no layer, for an unknown cause. So the zero of these shifts is unsure by about that much, and those from the blank were mostly more negative than the measured ones. This layer's mean shift is negative from the blank and positive from the stack with no layer, so the calculation doesn't show which way it moves a threshold.", "threshold_shift_of_all_cells_V": {"mean": -0.247, "standard_error": 0.072, "cells": 127, "mean_from_the_stack_with_no_layer": 0.017}, "r2SCAN": {"vacuum_step_hafnia_less_silica_eV": -0.131, "slab_gap_eV": 3.617, "highest_filled_state_shares": {"O": 0.89, "Si": 0.0, "Hf": 0.06, "Gd": 0.05, "Ga": 0.0}, "lowest_empty_state_shares": {"O": 0.42, "Si": 0.07, "Hf": 0.1, "Gd": 0.06, "Ga": 0.36}, "threshold_shift_V": -1.694, "largest_force_left_eV_per_angstrom": 0.13, "dopants": {"Ga": {"effective_coordination_number": 3.95, "oxygen_bond_angstrom": 1.877, "share_of_its_oxygens_on_Si": 0.12, "share_of_its_oxygens_on_Hf": 0.88}, "Gd": {"effective_coordination_number": 5.45, "oxygen_bond_angstrom": 2.311, "share_of_its_oxygens_on_Si": 0.25, "share_of_its_oxygens_on_Hf": 0.75}}, "Si_O_Si_bridges": 44, "oxygens_on_one_Si": 8, "O_O_bonds": 0}, "structure_from_the_learned_potentials": {"cell_angstrom": [10.5, 10.5, 29.0], "elements": "O Si O O O O O O Si Si O O O Si O O O Si O O Si O O O Si Si O Si Si Si Si O O O O O O Si Si O Si O Si O O O O O Si Si O O O Si O O O Si O O Si O Si O O Si Si O O O O O Hf O O O Hf O O O O O O O O O Hf O Hf O O O O O O O Hf O O O O O Hf O Hf O O O Hf O Hf Hf Hf O O O Hf O Hf Hf O O O Hf Hf O Hf O Hf O O Hf O O O Hf O Hf Hf Hf O Hf O O Gd Gd O O O Ga Gd O O Ga O O Gd O O O O O Ga Ga", "tags": "11000011000111110101000110110001100010001001010111000100100101010110100021211122221122221212212211122111121222221212111121122122212211111212211111111111111111111111", "positions_angstrom": [[7.14, 4.688, 11.742], [0.881, 1.01, 9.508], [7.84, 9.416, 5.849], [8.157, 5.403, 7.638], [1.144, 0.239, 6.095], [3.814, 4.537, 5.836], [4.44, 9.745, 10.007], [9.48, 3.639, 12.249], [5.002, 1.686, 6.371], [2.759, 5.348, 6.799], [5.724, 2.92, 5.625], [3.648, 10.401, 12.414], [6.325, 1.095, 10.051], [7.634, 10.253, 11.877], [4.762, 8.297, 13.766], [9.118, 6.436, 12.105], [7.448, 3.324, 9.146], [8.738, 4.926, 11.566], [1.737, 1.59, 8.218], [1.808, 5.779, 13.302], [8.158, 5.497, 6.01], [0.932, 2.723, 5.897], [3.029, 6.828, 6.217], [9.212, 4.994, 10.017], [0.46, 8.402, 14.574], [9.995, 9.21, 8.901], [9.844, 8.528, 10.419], [10.015, 2.077, 12.035], [6.322, 9.556, 6.415], [4.019, 7.942, 6.833], [8.679, 4.283, 8.688], [5.487, 5.905, 10.094], [9.813, 9.505, 15.225], [1.177, 5.092, 6.697], [6.14, 9.698, 8.033], [0.122, 8.522, 5.852], [0.536, 1.689, 13.21], [4.744, 5.787, 8.695], [5.435, 4.437, 6.08], [9.903, 0.354, 8.95], [4.867, 9.875, 13.422], [5.652, 0.36, 5.754], [0.051, 3.935, 6.475], [4.516, 0.167, 14.777], [9.838, 3.474, 7.87], [5.193, 3.378, 10.333], [8.956, 8.503, 7.888], [1.885, 10.473, 10.371], [3.151, 9.607, 11.0], [6.076, 2.49, 9.286], [4.578, 7.365, 8.269], [5.369, 8.294, 6.001], [9.338, 4.465, 5.521], [9.575, 7.996, 11.943], [8.583, 6.984, 5.61], [2.973, 9.179, 6.742], [0.316, 2.078, 10.592], [1.333, 9.26, 6.699], [5.412, 1.902, 7.916], [6.347, 10.414, 12.897], [9.041, 8.372, 6.267], [8.672, 1.021, 11.902], [1.845, 1.586, 6.598], [7.127, 9.424, 10.554], [5.596, 4.886, 7.642], [5.613, 4.713, 11.196], [5.961, 10.072, 9.586], [3.397, 1.702, 6.188], [1.809, 9.199, 14.86], [3.217, 5.222, 8.381], [0.969, 8.95, 8.256], [6.674, 5.241, 5.381], [6.394, 7.884, 23.193], [9.154, 4.402, 15.381], [10.351, 6.145, 23.566], [9.212, 6.126, 20.04], [7.544, 9.785, 18.147], [3.897, 7.151, 17.532], [2.292, 9.641, 23.613], [5.097, 9.633, 23.562], [2.611, 4.386, 21.789], [10.392, 4.397, 21.603], [3.829, 9.563, 19.902], [3.93, 1.152, 17.685], [2.293, 6.136, 23.607], [7.867, 0.887, 21.802], [6.393, 0.884, 23.189], [7.539, 9.638, 23.619], [0.091, 4.457, 19.234], [10.398, 0.888, 21.606], [8.896, 4.992, 17.898], [10.343, 2.648, 23.557], [2.617, 0.886, 21.798], [2.974, 8.083, 11.484], [5.148, 7.878, 21.604], [7.87, 7.891, 21.808], [3.453, 6.646, 12.945], [3.575, 2.576, 15.456], [3.783, 6.146, 19.884], [5.14, 4.383, 21.596], [2.287, 2.64, 23.608], [6.244, 6.32, 19.444], [10.336, 0.943, 19.484], [9.124, 9.707, 19.929], [4.921, 0.721, 19.459], [10.4, 7.902, 21.613], [2.051, 4.195, 19.044], [7.864, 4.392, 21.796], [3.731, 6.135, 22.08], [7.534, 2.638, 23.608], [8.982, 6.141, 22.092], [1.143, 4.39, 23.186], [2.286, 2.664, 17.582], [5.146, 0.88, 21.601], [1.61, 1.488, 19.068], [5.096, 6.129, 23.558], [4.974, 7.915, 19.276], [6.454, 1.081, 18.098], [10.168, 7.966, 19.228], [5.043, 4.403, 19.518], [5.092, 2.636, 23.555], [9.22, 0.746, 17.674], [7.184, 0.107, 15.893], [1.149, 7.891, 23.196], [1.144, 0.89, 23.191], [0.901, 6.447, 18.656], [3.733, 9.637, 22.085], [7.539, 6.134, 23.617], [8.977, 2.641, 22.083], [8.706, 8.019, 17.847], [10.349, 9.649, 23.577], [3.728, 2.637, 22.078], [6.359, 9.577, 19.705], [0.209, 3.275, 17.552], [0.028, 6.997, 15.282], [4.561, 4.344, 15.851], [0.636, 9.44, 18.256], [6.389, 4.385, 23.184], [5.276, 7.441, 15.878], [8.986, 9.641, 22.097], [2.618, 7.889, 21.801], [5.388, 1.278, 16.282], [9.45, 2.715, 19.896], [6.851, 3.74, 19.037], [2.27, 0.867, 14.371], [8.464, 3.009, 17.02], [1.305, 1.225, 16.234], [4.558, 5.099, 12.324], [0.294, 8.29, 12.946], [2.619, 5.858, 18.127], [8.446, 6.32, 16.159], [4.247, 3.998, 17.749], [2.341, 4.782, 16.448], [7.975, 9.417, 14.796], [4.241, 2.58, 20.018], [4.123, 6.08, 14.828], [0.758, 4.897, 14.952], [5.911, 8.643, 17.454], [8.428, 9.021, 12.68], [6.212, 3.019, 15.899], [7.209, 7.822, 15.062], [6.188, 5.759, 16.342], [0.188, 10.391, 16.752], [7.722, 5.344, 19.259]]}, "structure_after_r2SCAN": {"cell_angstrom": [10.5, 10.5, 29.0], "elements": "O Si O O O O O O Si Si O O O Si O O O Si O O Si O O O Si Si O Si Si Si Si O O O O O O Si Si O Si O Si O O O O O Si Si O O O Si O O O Si O O Si O Si O O Si Si O O O O O Hf O O O Hf O O O O O O O O O Hf O Hf O O O O O O O Hf O O O O O Hf O Hf O O O Hf O Hf Hf Hf O O O Hf O Hf Hf O O O Hf Hf O Hf O Hf O O Hf O O O Hf O Hf Hf Hf O Hf O O Gd Gd O O O Ga Gd O O Ga O O Gd O O O O O Ga Ga", "tags": "11000011000111110101000110110001100010001001010111000100100101010110100021211122221122221212212211122111121222221212111121122122212211111212211111111111111111111111", "positions_angstrom": [[7.116, 4.755, 11.743], [0.844, 1.057, 9.492], [7.84, 9.416, 5.849], [8.157, 5.403, 7.638], [1.144, 0.239, 6.095], [3.814, 4.537, 5.836], [4.382, 9.772, 9.902], [9.454, 3.709, 12.204], [5.002, 1.686, 6.371], [2.759, 5.348, 6.799], [5.724, 2.92, 5.625], [3.625, 10.506, 12.248], [6.311, 1.086, 10.045], [7.621, 10.328, 11.751], [4.691, 8.398, 13.485], [9.105, 6.514, 12.096], [7.448, 3.324, 9.146], [8.711, 5.007, 11.561], [1.737, 1.59, 8.218], [1.706, 5.759, 13.07], [8.158, 5.497, 6.01], [0.932, 2.723, 5.897], [3.029, 6.828, 6.217], [9.172, 5.043, 10.002], [0.422, 8.574, 14.491], [9.995, 9.21, 8.901], [9.845, 8.525, 10.377], [9.957, 2.155, 11.941], [6.322, 9.556, 6.415], [4.019, 7.942, 6.833], [8.679, 4.283, 8.688], [5.429, 5.9, 10.116], [9.752, 9.693, 15.042], [1.177, 5.092, 6.697], [6.14, 9.698, 8.033], [0.122, 8.522, 5.852], [0.457, 1.743, 13.106], [4.744, 5.787, 8.695], [5.435, 4.437, 6.08], [9.903, 0.354, 8.95], [4.843, 9.974, 13.243], [5.652, 0.36, 5.754], [0.051, 3.935, 6.475], [4.51, 0.232, 14.618], [9.838, 3.474, 7.87], [5.198, 3.376, 10.341], [8.956, 8.503, 7.888], [1.821, 10.522, 10.332], [3.093, 9.652, 10.905], [6.074, 2.491, 9.293], [4.578, 7.365, 8.269], [5.369, 8.294, 6.001], [9.338, 4.465, 5.521], [9.58, 8.068, 11.913], [8.583, 6.984, 5.61], [2.973, 9.179, 6.742], [0.271, 2.174, 10.505], [1.333, 9.26, 6.699], [5.412, 1.902, 7.916], [6.329, 10.515, 12.75], [9.041, 8.372, 6.267], [8.626, 1.117, 11.758], [1.845, 1.586, 6.598], [7.107, 9.41, 10.484], [5.596, 4.886, 7.642], [5.584, 4.713, 11.226], [5.923, 10.067, 9.565], [3.397, 1.702, 6.188], [1.743, 9.394, 14.852], [3.217, 5.222, 8.381], [0.969, 8.95, 8.256], [6.674, 5.241, 5.381], [6.276, 8.244, 22.819], [8.908, 4.616, 15.087], [10.232, 6.505, 23.192], [9.101, 6.491, 19.687], [7.459, 10.096, 17.845], [3.769, 7.508, 17.209], [2.174, 10.002, 23.24], [4.979, 9.993, 23.189], [2.492, 4.746, 21.416], [10.273, 4.757, 21.229], [3.722, 9.917, 19.552], [3.846, 1.429, 17.364], [2.174, 6.496, 23.234], [7.748, 1.247, 21.428], [6.274, 1.244, 22.816], [7.42, 9.998, 23.245], [-0.009, 4.784, 18.854], [10.279, 1.248, 21.232], [8.771, 5.261, 17.628], [10.224, 3.009, 23.183], [2.498, 1.246, 21.424], [2.873, 8.13, 11.337], [5.029, 8.238, 21.231], [7.751, 8.251, 21.435], [3.322, 6.658, 12.757], [3.598, 2.764, 15.081], [3.668, 6.501, 19.528], [5.022, 4.743, 21.223], [2.168, 3.0, 23.234], [6.111, 6.647, 19.08], [10.24, 1.257, 19.158], [8.978, 10.045, 19.584], [4.826, 1.062, 19.124], [10.281, 8.262, 21.24], [1.974, 4.574, 18.716], [7.745, 4.752, 21.422], [3.612, 6.495, 21.706], [7.415, 2.998, 23.234], [8.863, 6.501, 21.719], [1.024, 4.75, 22.812], [2.251, 2.991, 17.331], [5.028, 1.24, 21.228], [1.481, 1.908, 18.794], [4.977, 6.489, 23.184], [4.869, 8.267, 18.947], [6.382, 1.426, 17.79], [10.056, 8.302, 18.924], [4.882, 4.743, 19.157], [4.973, 2.996, 23.181], [9.152, 1.066, 17.356], [7.15, 0.413, 15.659], [1.03, 8.251, 22.822], [1.025, 1.25, 22.817], [0.758, 6.795, 18.271], [3.614, 9.997, 21.711], [7.42, 6.494, 23.243], [8.858, 3.002, 21.709], [8.619, 8.368, 17.534], [10.23, 10.009, 23.203], [3.609, 2.997, 21.705], [6.236, 9.917, 19.37], [0.186, 3.716, 17.125], [-0.036, 7.141, 15.104], [4.483, 4.585, 15.507], [0.557, 9.815, 18.044], [6.27, 4.745, 22.811], [5.142, 7.719, 15.602], [8.867, 10.001, 21.723], [2.499, 8.249, 21.427], [5.318, 1.546, 15.986], [9.339, 3.05, 19.481], [6.69, 4.065, 18.716], [2.283, 1.059, 14.186], [8.215, 3.234, 16.818], [1.268, 1.555, 16.001], [4.506, 5.057, 12.344], [0.33, 8.429, 12.853], [2.488, 6.217, 17.768], [8.3, 6.553, 15.879], [4.21, 4.176, 17.391], [2.342, 4.999, 16.147], [7.91, 9.657, 14.625], [4.089, 2.922, 19.653], [3.924, 6.361, 14.627], [0.574, 4.928, 14.81], [5.826, 8.934, 17.145], [8.449, 9.138, 12.57], [6.152, 3.27, 15.581], [7.059, 8.099, 14.792], [6.02, 6.012, 16.029], [0.149, 10.695, 16.473], [7.592, 5.648, 18.992]]}, "run_times": ["melt and quench of 2 cells with the learned potential PET-MAD, 64 runs (164 atoms): 2,057 to 6,006 s each on 4 vCPUs (AMD EPYC, Intel Xeon).", "r²SCAN relaxation in VASP, 128 runs (164 atoms): 803 to 10,857 s each on 16 vCPUs (AMD EPYC, Intel Xeon).", "HSE06 single point in VASP, 4 runs (164 atoms): 1,574 to 2,315 s each on 16 vCPUs (AMD EPYC, Intel Xeon)."]}